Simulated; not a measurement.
{"formula": "Lu2NiGeO6", "space_group": "R-3", "property": "magnetic ordering temperature, exchange couplings and magnons", "method": {"name": "r²SCAN+U (U = 2.4 eV on Ni) fit to collinear orders' energies, with a classical Monte Carlo", "program": "The DFT code and UppASD 6.0.2", "known_error": "On oxides and fluorides with a U it was mostly too low, and came within a quarter of the measured ordering temperature for 7 of 9 in our first test but only 1 of 11 in a second, where it gave 0.1 to 2 times the measured one, and it was far too high for a ferromagnetic iodide."}, "notes": ["These values belong to the calculated collinear order, which may well not be the real one, and another order would have others.", "The couplings are from the energies of collinear orders, with the relaxed crystal held. 20 runs were made, in cells of up to 40 atoms. The k-meshes have 24 to 60 points.", "The model leaves out anisotropy, which can hold a collinear order against a small gain.", "The Curie–Weiss temperature is much rougher than an ordering temperature, and can have the wrong sign where couplings compete.", "A coupling's neighbours are the number of such pairs that an atom of its first site has, on average.", "With the same couplings, quantum spins S would have mean-field and Curie–Weiss temperatures (S + 1)/S times as large as these classical ones.", "With a U the couplings and magnons may still be too strong. Classical spins order too low, which can hide that in the temperature.", "The remaining notes are on the crystal's structure and ground state.", "In our tests on oxides of divalent Mn or Ni, the gap in r²SCAN with a U was mostly too narrow, by up to 1.8 eV.", "r²SCAN+U can choose the wrong magnetic order, or give one to a crystal that really has none."], "caution": "Some of these results are doubtful; see the notes after them.", "values": {"neel_temperature_K": null, "mean_field_temperature_K": null, "curie_weiss_temperature_K": -8.5, "model_keeps_the_order": false, "magnon_bandwidth_meV": null, "mean_spins_with_what_they_induce_μB": {"Ni": 2.0}, "chief_couplings": [{"pair": "Ni–Ni", "distance_Å": 5.3, "neighbours": 6, "spins": "67% opposed", "J_meV": -0.25}, {"pair": "Ni–Ni", "distance_Å": 5.4, "neighbours": 6, "spins": "67% opposed", "J_meV": -0.12}, {"pair": "Ni–Ni", "distance_Å": 7.57, "neighbours": 6, "spins": "parallel", "J_meV": 0.0}]}, "structure": {"cell": {"a": 5.405, "c": 12.856}, "sites": [["Lu", "6c", 0, 0, 0.2668], ["Ni", "3a", 0, 0, 0], ["Ge", "3b", 0, 0, 0.5], ["O", "18f", 0.0283, 0.4126, 0.2522]], "relaxed_in": "r²SCAN+U (U = 2.4 eV on Ni)", "starting_structure": "a calculated one from the Alexandria database"}, "ground_state": {"method": "r²SCAN+U", "program": "dft", "energy_above_hull_meV_per_atom": 99, "magnetic_order": "antiferromagnetic"}, "notes_on_the_results": {"notes": ["They are fitted to E = −Σ J e·e over pairs of unit vectors, so a positive J favours parallel spins. There are 7 couplings, out to 9.4 Å, which take in those of longer bonds. Of the couplings, 4 are too small to tell from none, and taken as none. The fit misses the energies by 0.00 meV per spin, where those energies span 1.5 meV per spin.", "All of one atom's couplings add up to: Ni +0.74 meV. In such a sum each counts as positive where it favours this order. In the model, parallel spins lie 1.5 meV per spin above this order, with the structure held.", "Cooled in UppASD, the model ends in a spiral or canted state, 0.06 meV per spin below this order. That gain is 14.2% of the cooled state's energy. In that state the Ni–Ni pairs at 5.30 Å that are parallel in this order have a mean cosine of −0.31, and the Ni–Ni pairs at 5.40 Å that are opposed in this order have a mean cosine of −0.18.", "In a classical Monte Carlo (UppASD) the cooled state orders at 1.2 K, against 3.4 K in mean field. Since that state isn't the collinear order that was calculated, neither of its temperatures is given as a value. In one direction the order has next to no stiffness, so the Monte Carlo's figure depends much on the shape of the sample that was simulated, and isn't given as a value."]}, "run_times": {"this_property": ["r²SCAN+U single point, 18 runs (spin-polarised): from 14 s (20 atoms, 60 k-points) to 48 s (40 atoms, 24 k-points) on 16 vCPUs, summing to 7.3 min.", "r²SCAN+U single point, 2 runs (20 atoms, 49 k-points, spin-polarised): 14 to 15 s each on 4 vCPUs (Intel Xeon).", "UppASD, classical Heisenberg Monte Carlo temperature scan with the model's ground state (2 spins and 18 couplings per cell, supercells of some thousands of spins): 25 s on 16 vCPUs (AMD EPYC).", "Together these used 2.1 vCPU-hours."]}}